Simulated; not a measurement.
{"formula": "Ni2RuIrAl4", "space_group": "R-3m", "property": "Bader charges", "method": {"name": "r²SCAN, with Bader's analysis of the density", "program": "our DFT code", "known_error": "In our tests on over 100 crystals, our DFT code's and VASP's mean charges of an element differed by 0.01 e in the median, and by about 0.3 e at most, in perchlorates, where our DFT code's match a calculation with all the electrons."}, "notes": ["Sites are numbered by element in the order of the structure's list, and are given only where an element's atoms differ by 0.05 e or more.", "A Bader charge is not an oxidation state: in a salt it's usually smaller, and in an alloy it also counts how the atoms share the space.", "Our own script averages the atoms' charges, and gives any maximum of the density on a bond between two like atoms of a non-metal or metalloid to those atoms.", "Electrons between the atoms, as in an electride, count as an atom's unless the density has a maximum there.", "The values leave out spin–orbit coupling."], "caution": "The crystal's structure or ground state is in some doubt; see the notes after the results.", "structure": {"cell": {"a": 4.151, "c": 20.357}, "sites": [["Ni", "6c", 0, 0, 0.2498], ["Ru", "3a", 0, 0, 0], ["Ir", "3b", 0, 0, 0.5], ["Al", "6c", 0, 0, 0.124], ["Al", "6c", 0, 0, 0.3742]], "relaxed_in": "r²SCAN", "starting_structure": "a calculated one from the Alexandria database"}, "values": {"mean_charges_e": {"Ni": -0.97, "Ru": -2.98, "Ir": -3.38, "Al": 2.08}, "charges_of_unlike_sites_e": {"Al1": 2.11, "Al2": 2.04}, "mean_basin_volumes_Å3": {"Ni": 14.7, "Ru": 24.8, "Ir": 27.0, "Al": 5.0}}, "ground_state": {"method": "r²SCAN", "program": "our DFT code", "energy_above_hull_meV_per_atom": 58, "magnetic_order": "ferromagnetic", "kind_of_order_is_decided_in_this_method": false}, "notes_on_the_results": {"notes": ["The remaining notes are on the crystal's structure and ground state.", "The magnetic order is undecided, since the lowest states are too close to rank with confidence. DFT often gives a metal weak moments that the real one lacks, so this one's may not be real."]}, "run_times": {"this_property": ["Our DFT code, r²SCAN single point with Bader charges (8 atoms, 864 k-points, spin-polarised): 66 s on 4 vCPUs (AMD EPYC)."]}}